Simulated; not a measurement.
{"formula": "ZnGa2O4", "space_group": "Fd-3m", "property": "relaxed structure and ground state", "method": {"name": "r²SCAN", "program": "VASP 6.6.1", "in_general": "The crystal is relaxed with density functional theory in VASP, a plane-wave PAW code, using r²SCAN, a meta-GGA functional, with spin. DFT starts from a learned potential's guess (PET-MAD or PET-OMat) where that lies near the starting structure, and from the starting structure too where the guess goes far. A few collinear magnetic orders are tried wherever a moment survives, and the relaxation keeps the starting symmetry unless such an order lowers it. All this is at 0 K, for perfectly ordered crystals, without zero-point energy, spin–orbit coupling, a Hubbard U or long-range dispersion forces. VASP gives the energies, forces and stresses, and our own optimiser moves the atoms and the cell, with the stress corrected for the finite cutoff."}, "values": {"volume_Å3_per_atom": 10.37, "density_g_per_cm3": 6.15, "formation_energy_eV_per_atom": -1.998, "cohesive_energy_eV_per_atom": 4.62, "band_gap_eV": 3.17, "least_direct_gap_eV": 3.36, "magnetic_order": "none"}, "structure": {"origin_choice": 2, "cell": {"a": 8.343}, "sites": [["Zn", "8a", 0.125, 0.125, 0.125], ["Ga", "16d", 0.5, 0.5, 0.5], ["O", "32e", 0.2615, 0.2615, 0.2615]], "relaxed_in": "r²SCAN", "starting_structure": "a calculated one from the Materials Project", "before_relaxation": {"space_group": "Fd-3m", "origin_choice": 2, "cell": {"a": 8.342}, "sites": [["Zn", "8a", 0.125, 0.125, 0.125], ["Ga", "16d", 0.5, 0.5, 0.5], ["O", "32e", 0.2615, 0.2615, 0.2615]]}}, "notes_on_the_results": {"notes": ["Relaxed ZnGa₂O₄: space group Fd-3m, 14 atoms in the primitive cell, 10.37 Å³ per atom, 6.15 g/cm³", "Neighbours: Zn has 4 O at 1.97 Å [ZnO₄ tetrahedron]. Ga has 6 O at 1.99 Å [GaO₆ octahedron, angles 84 to 96°]. O has 1 Zn at 1.97 Å and 3 Ga at 1.99 Å. The shortest Ga–Ga distance is 2.95 Å, Zn–Ga 3.46 Å and Zn–Zn 3.61 Å.", "Formation energy: −1.998 eV per atom, from hcp Zn (space group P6_3/mmc), α-Ga (space group Cmce) and O₂ molecules.", "Magnetism: no moments survive from a start with parallel spins.", "Band gap (r²SCAN): 3.17 eV, indirect, from a point near k = (0.56, 0.56, 0) to Γ. The least direct gap is 3.36 eV, at Γ. Here k is in the reciprocal axes of the conventional cell."]}, "run_times": {"this_calculation": ["VASP, r²SCAN single point, 2 runs (14 atoms): 4.2 min (5×5×5 k-mesh) and 4.8 min (3×3×3 k-mesh, spin-polarised, light settings) on 4 vCPUs (AMD EPYC).", "The learned potential PET-OMat, finite-difference Hessian to precondition DFT's relaxation (14 atoms): 9 s on 4 vCPUs (AMD EPYC).", "VASP, r²SCAN relaxation (14 atoms, 3×3×3 k-mesh, 2 steps): 4.5 min on 4 vCPUs (AMD EPYC).", "VASP, r²SCAN single point with band energies (14 atoms, 4×4×4 k-mesh, bands at 42 k-points): 7.5 min on 4 vCPUs (AMD EPYC).", "Together these used 85 vCPU-minutes."]}}